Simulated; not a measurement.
{"formula": "EuMnOsP2", "space_group": "I-4m2", "property": "orbital make-up of the electronic states", "method": {"name": "r²SCAN, with Löwdin's projections of the states", "program": "our DFT code", "known_error": "In our tests on 61 crystals, our DFT code and VASP agreed within 0.05 eV on a centre and 1 point on a share nine times in ten, but another choice of orbitals often changes a share by 10 to 60% of itself, and typically moves a centre by 0.1 eV, or by 0.3 for an early metal's d and 0.7 for a metal's p."}, "notes": ["Our DFT code projects the states on free atoms' orbitals, made orthogonal by Löwdin's method, and our own script averages over energy, so counts and shares are approximate.", "A shell's centre is the mean energy of the middle 80% of its filled states, over all its element's atoms, and its marks are the means around their 10% and 90% points. Its count includes its share of the bonds, so a formally empty shell has one too.", "Energies are from the Fermi level, and states are counted down to −12 eV, or −17 for Eu 5d and P 3p. A shell may have gaps between its marks, so its centre is a mean and needn't be a level. Weight in a distant band can pull a mark far out, and the centre too.", "Densities of states are of both spins, and are converged to about 5%, except beside narrow peaks and in dips. Those at the Fermi level are averaged over about 0.1 eV, so beside a steep edge they take in its tail.", "The rest of the states lies in shells that aren't named, such as most elements' outer s, or in no orbital, as between the atoms. Most metals' empty p shells aren't projected on, so their neighbours' counts and shares take in part of that weight.", "The d shell of Eu is wide enough to take in part of the neighbours' states, so its weight in the filled states and at the Fermi level can be too high.", "These states are calculated without spin–orbit coupling, which would split Eu 4f and Os 5d.", "The remaining notes are on the crystal's structure and ground state.", "r²SCAN puts Eu's filled 4f levels too high, which narrows the gap of a compound of divalent Eu or closes it, and its volume can be 5% too small.", "r²SCAN can give a metal moments that are too large, or that the real one lacks, and can choose the wrong order."], "caution": "The crystal's structure or ground state is in some doubt; see the notes after the results.", "values": {"filled_shells": {"Eu 5d": {"electrons_per_atom": 1.8, "centre_eV": null, "lower_mark_eV": null, "upper_mark_eV": -0.4}, "Eu 4f": {"electrons_per_atom": 6.8, "centre_eV": -0.5, "lower_mark_eV": -0.7, "upper_mark_eV": -0.4}, "Mn 3d": {"electrons_per_atom": 5.7, "centre_eV": -3.06, "lower_mark_eV": -5.5, "upper_mark_eV": -1.1}, "Os 5d": {"electrons_per_atom": 7.1, "centre_eV": -3.55, "lower_mark_eV": -6.3, "upper_mark_eV": -1.0}, "P 3p": {"electrons_per_atom": 3.6, "centre_eV": -4.71, "lower_mark_eV": -6.6, "upper_mark_eV": -1.8}}, "states_at_the_fermi_level_per_eV_per_atom": 0.53, "mean_states_per_eV_per_atom_in_ranges_from_the_fermi_level": {"−1.5 to 0 eV": 1.34, "−0.3 to 0 eV": 0.58, "0 to 0.3 eV": 0.45, "0 to 1.5 eV": 0.73}, "shares_at_the_fermi_level_percent": {"Eu 4f": 20, "Os 5d": 19, "Mn 3d": 19, "P 3p": 17, "Eu 5d": 16, "the rest": 9}, "states_at_the_fermi_level_per_eV_per_atom_of_its_element": {"Eu 5d": 0.43, "Eu 4f": 0.53, "Mn 3d": 0.51, "Os 5d": 0.51, "P 3p": 0.22}}, "structure": {"cell": {"a": 3.84, "c": 11.81}, "sites": [["Eu", "2a", 0, 0, 0], ["Mn", "2c", 0, 0.5, 0.25], ["Os", "2d", 0, 0.5, 0.75], ["P", "4e", 0, 0, 0.3642]], "relaxed_in": "r²SCAN", "starting_structure": "a calculated one from the Open Quantum Materials Database"}, "ground_state": {"method": "r²SCAN", "program": "our DFT code", "energy_above_hull_meV_per_atom": 51, "magnetic_order": "antiferromagnetic"}, "notes_on_the_results": {"notes": ["Part of Eu 5d lies far down, among the s bands, which pull its lower mark down to −11.4 eV, and can pull its centre too, which comes out at −4.00 eV, so neither is given as a value.", "Within 1.5 eV of the Fermi level the density of states, per eV and atom and averaged over about 0.1 eV, is highest (5.13) at −0.50 eV. It stays above half of that from −0.62 to −0.38 eV. Within 1.5 eV of the Fermi level it is lowest (0.39) at −1.00 eV.", "The remaining notes are on the crystal's structure and ground state.", "The crystal's relaxation moved far from the starting structure."]}, "run_times": {"this_property": ["Our DFT code, r²SCAN single point with density of states (10 atoms, 243 k-points, 1,734-point k-mesh for the density of states, spin-polarised): 44 s on 16 vCPUs (AMD EPYC)."]}}